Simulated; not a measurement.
{"formula": "Na3Ca2NpSe6", "space_group": "C2/m", "property": "magnetic ordering temperature, exchange couplings and magnons", "method": {"name": "r²SCAN+rVV10 fit to collinear orders' energies, with a classical Monte Carlo", "program": "The DFT code and UppASD 6.0.2", "known_error": "Our tests had too few crystals with such spins to give its error."}, "notes": ["These values belong to the calculated collinear order, which may well not be the real one, and another order would have others.", "The couplings are from the energies of collinear orders, with the relaxed crystal held. 10 runs were made, in cells of up to 24 atoms. The k-meshes have 30 to 32 points.", "The Curie–Weiss temperature is much rougher than an ordering temperature, and can have the wrong sign where couplings compete.", "With the same couplings, quantum spins S would have mean-field and Curie–Weiss temperatures (S + 1)/S times as large as these classical ones.", "The remaining notes are on the crystal's structure and ground state.", "A partly filled 5f shell has several states in r²SCAN, and a calculation can end in one that is up to 0.1 eV per atom above the lowest, with another gap and another ranking of the magnetic orders.", "The ground state's moments on neptunium are the spins alone, without the orbital moments that spin–orbit coupling brings. The real moments on neptunium, and their order, may be quite different, or they may vanish.", "r²SCAN puts the filled 5f levels of neptunium too high and the empty ones too low, so the real gap may be much wider than r²SCAN's.", "r²SCAN+rVV10 can choose the wrong magnetic order, or give one to a crystal that really has none."], "caution": "Some of these results are doubtful; see the notes after them.", "values": {"neel_temperature_K": null}, "structure": {"cell": {"a": 7.169, "b": 12.436, "c": 7.262, "beta": 109.25}, "sites": [["Na", "2a", 0, 0, 0], ["Na", "4g", 0, 0.3298, 0], ["Ca", "4h", 0, 0.1671, 0.5], ["Np", "2d", 0, 0.5, 0.5], ["Se", "4i", 0.264, 0, 0.7319], ["Se", "8j", 0.2365, 0.3422, 0.7353]], "relaxed_in": "r²SCAN+rVV10", "starting_structure": "a calculated one from the Alexandria database"}, "ground_state": {"method": "r²SCAN+rVV10", "program": "dft", "energy_above_hull_meV_per_atom": 22, "magnetic_order": "antiferromagnetic"}, "notes_on_the_results": {"notes": ["Because of the f moments of Np, none of the figures below is given as a value.", "They are fitted to E = −Σ J e·e over pairs of unit vectors, so a positive J favours parallel spins. There are 5 couplings, out to 9.3 Å, which take in those of longer bonds. They have as many terms as there are energies, so nothing tests the fit. The spins are Np 2.0 μB, as their shares of the net moment when all are parallel. Spin–orbit coupling is left out, and the functional describes the f moments of Np badly, so what follows may be far from the truth. One of the orders lies 0.69 meV per spin below the calculated order.", "The chief couplings in meV, each with the first atom's number of such neighbours and how their spins lie: Np–Np −7.40 (4 at 7.17 Å, opposed), −1.27 (2 at 7.17 Å, parallel), −4.22 (2 at 7.26 Å, parallel), +4.07 (2 at 8.35 Å, parallel), +0.10 (4 at 9.33 Å, opposed).", "All of one atom's couplings add up to: Np +26.4 meV. In such a sum each counts as positive where it favours this order. In the model, parallel spins lie 29 meV per spin above this order, with the structure held.", "Cooled in UppASD, the model ends in a spiral or canted state, 3.3 meV per spin below this order. That gain is 19.9% of the cooled state's energy. In that state the Np–Np pairs at 7.17 Å that are opposed in this order have a mean cosine of −0.81, and the Np–Np pairs at 7.26 Å that are parallel in this order have a mean cosine of −0.65.", "In a classical Monte Carlo (UppASD) the cooled state orders at 75 K, against 126 K in mean field. That state isn't the collinear order that was calculated. The Curie–Weiss temperature is −124 K for these classical spins."]}, "run_times": {"this_property": ["r²SCAN+rVV10 single point, 10 runs (24 atoms, spin-polarised): from 54 s to 5.5 min (both of those: 32 k-points) on 16 vCPUs, summing to 26 min.", "UppASD, classical Heisenberg Monte Carlo temperature scan with the model's ground state (2 spins and 14 couplings per cell, supercells of some thousands of spins): 21 s on 16 vCPUs (Intel Xeon).", "Together these used 7.0 vCPU-hours."]}}